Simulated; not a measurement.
{"formula": "MgPd2Ga5", "space_group": "Immm", "property": "electric field gradients and quadrupole couplings", "method": {"name": "r²SCAN", "program": "our DFT code", "known_error": "In our tests on 74 crystals, 83 quadrupole couplings of various elements lay typically 10% from the measured ones, and within 25% four times in five, though small ones can be far off."}, "notes": ["The gradients are for atoms at rest. Vzz is the tensor's principal value of largest size. A coupling is the size of eQVzz/h, for the isotope's tabulated quadrupole moment Q (Stone, IAEA, INDC(NDS)-0833, 2021). A site's number counts its element's sites in the structure's order.", "The gradient at Pd is what is left of large parts that cancel. In our repeats of gradients over 0.3 × 10²¹ V/m² that passed our other checks, our DFT code's and VASP's sizes differed by over a quarter at 3 of 36 sites of Pd and 12 of 55 of Pt."], "caution": "Some of these results are doubtful; see the notes after them.", "structure": {"cell": {"a": 3.505, "b": 8.136, "c": 9.487}, "sites": [["Mg", "2a", 0, 0, 0], ["Pd", "4j", 0.5, 0, 0.2368], ["Ga", "2d", 0.5, 0, 0.5], ["Ga", "8l", 0, 0.2044, 0.3557]], "relaxed_in": "r²SCAN", "starting_structure": "a calculated one from the Alexandria database"}, "values": {"sites": {"Mg": {"Vzz_1e21_V_per_m2": 2.14, "asymmetry": 0.6, "isotope": "25Mg", "quadrupole_coupling_size_MHz": 10.3, "highest_NQR_line_MHz": 2.92}, "Pd": {"Vzz_1e21_V_per_m2": 5.25, "asymmetry": 0.82, "isotope": "105Pd", "quadrupole_coupling_size_MHz": 83.7, "highest_NQR_line_MHz": 22.8}, "Ga1": {"Vzz_1e21_V_per_m2": -10.0, "asymmetry": 0.13, "Vzz_axis": "along c (towards a neighbouring Pd)", "isotope": "69Ga", "quadrupole_coupling_size_MHz": 41.3, "highest_NQR_line_MHz": 20.7}, "Ga2": {"Vzz_1e21_V_per_m2": -5.51, "asymmetry": 0.62, "Vzz_axis": "towards a neighbouring Pd", "isotope": "69Ga", "quadrupole_coupling_size_MHz": 22.8, "highest_NQR_line_MHz": 12.1}}}, "ground_state": {"method": "r²SCAN", "program": "our DFT code", "energy_above_hull_meV_per_atom": 70, "magnetic_order": "none"}, "notes_on_the_results": {"notes": ["By Löwdin's projections, Ga1's p orbital along the axis of Vzz holds 0.84 electrons, and the two across it 0.62 each on average; Ga2's p orbital along the axis of Vzz holds 0.83 electrons, and the two across it 0.68 each on average. These counts move charge from anions to cations, so they compare only between sites with like neighbours, and to about 0.03 electron. In our tests such counts followed large changes of a gradient, but not always those of about 10%.", "At Mg and Pd, a coarser mesh of k-points may change the gradient by up to a quarter, or by 0.04 × 10²¹ V/m² where it is small.", "Where the asymmetry is near 1, Vzz's sign and axis say little."]}, "run_times": {"this_property": ["Our DFT code, r²SCAN single point with electric field gradients, 2 runs (8 atoms): 14 s (1,500 k-points) and 22 s (3,000 k-points) on 16 vCPUs (AMD EPYC).", "Our DFT code, r²SCAN single point (8 atoms, 648 k-points): 40 s on 4 vCPUs (AMD EPYC).", "Together these used 12 vCPU-minutes."]}}